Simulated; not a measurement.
{"formula": "HoGa3", "space_group": "P6_3/mmc", "property": "orbital make-up of the electronic states", "method": {"name": "r²SCAN, with Löwdin's projections of the states", "program": "our DFT code", "known_error": "In our tests on 61 crystals, our DFT code and VASP agreed within 0.05 eV on a centre and 1 point on a share nine times in ten, but another choice of orbitals often changes a share by 10 to 60% of itself, and typically moves a centre by 0.1 eV, or by 0.3 for an early metal's d and 0.7 for a metal's p."}, "notes": ["Our DFT code projects the states on free atoms' orbitals, made orthogonal by Löwdin's method, and our own script averages over energy, so counts and shares are approximate.", "A shell's centre is the mean energy of the middle 80% of its filled states, over all its element's atoms, and its marks are the means around their 10% and 90% points. Its count includes its share of the bonds, so a formally empty shell has one too.", "Energies are from the Fermi level, and states are counted down to −17 eV. A shell may have gaps between its marks, so its centre is a mean and needn't be a level. Weight in a distant band can pull a mark far out, and the centre too.", "Densities of states are of both spins, and are converged to about 5%, except beside narrow peaks and in dips. Those at the Fermi level are averaged over about 0.1 eV, so beside a steep edge they take in its tail.", "The rest of the states lies in shells that aren't named, such as most elements' outer s, or in no orbital, as between the atoms. Most metals' empty p shells aren't projected on, so their neighbours' counts and shares take in part of that weight.", "The d shell of Ho is wide enough to take in part of the neighbours' states, so its weight in the filled states and at the Fermi level can be too high.", "The remaining notes are on the crystal's structure and ground state.", "Ho is calculated as trivalent, with its 4f electrons held in the core, so their moment and levels are left out. Its PAW file is pslibrary's, regenerated with an added f projector that was set by agreement with VASP."], "values": {"filled_shells": {"Ho 5d": {"electrons_per_atom": 2.5, "centre_eV": -2.75, "lower_mark_eV": -6.8, "upper_mark_eV": -0.6}, "Ga 4s": {"electrons_per_atom": 1.1, "centre_eV": -6.24, "lower_mark_eV": -9.9, "upper_mark_eV": -2.3}, "Ga 4p": {"electrons_per_atom": 2.0, "centre_eV": -3.47, "lower_mark_eV": -8.3, "upper_mark_eV": -0.8}}, "states_at_the_fermi_level_per_eV_per_atom": 0.27, "mean_states_per_eV_per_atom_in_ranges_from_the_fermi_level": {"−1.5 to 0 eV": 0.4, "−0.3 to 0 eV": 0.28, "0 to 0.3 eV": 0.23, "0 to 1.5 eV": 0.35}, "shares_at_the_fermi_level_percent": {"Ga 4p": 49, "Ho 5d": 28, "Ga 4s": 18, "the rest": 4}, "states_at_the_fermi_level_per_eV_per_atom_of_its_element": {"Ho 5d": 0.31, "Ga 4s": 0.067, "Ga 4p": 0.18}}, "structure": {"cell": {"a": 6.076, "c": 9.339}, "sites": [["Ho", "2a", 0, 0, 0], ["Ho", "2c", "1/3", "2/3", 0.25], ["Ga", "6g", 0.5, 0, 0], ["Ga", "6h", 0.8137, 0.6274, 0.25]], "relaxed_in": "r²SCAN", "starting_structure": "a calculated one from the Materials Project"}, "ground_state": {"method": "r²SCAN", "program": "our DFT code", "energy_above_hull_meV_per_atom": 11, "magnetic_order_without_4f_moments": "none"}, "notes_on_the_results": {"notes": ["Within 1.5 eV of the Fermi level the density of states, per eV and atom and averaged over about 0.1 eV, is highest (0.59) at −1.45 eV. Within 1.5 eV of the Fermi level it is lowest (0.21) at +0.20 eV.", "The remaining notes are on the crystal's structure and ground state.", "The crystal lies 11 meV per atom above another structure of this formula, one from the Materials Project in space group P6_3/mmc too but with its atoms arranged differently."]}, "run_times": {"this_property": ["Our DFT code, r²SCAN single point with density of states (16 atoms, 196 k-points, 1,183-point k-mesh for the density of states): 30 s on 16 vCPUs (Intel Xeon)."]}}